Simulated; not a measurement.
{"formula": "Nb4PtC2", "space_group": "Cmcm", "property": "Bader charges", "method": {"name": "r²SCAN, with Bader's analysis of the density", "program": "our DFT code", "known_error": "In our tests on over 100 crystals, our DFT code's and VASP's mean charges of an element differed by 0.01 e in the median, and by about 0.3 e at most, in perchlorates, where our DFT code's match a calculation with all the electrons."}, "notes": ["Sites are numbered by element in the order of the structure's list, and are given only where an element's atoms differ by 0.05 e or more.", "A Bader charge is not an oxidation state: in a salt it's usually smaller, and in an alloy it also counts how the atoms share the space.", "Our own script averages the atoms' charges, and gives any maximum of the density on a bond between two like atoms of a non-metal or metalloid to those atoms.", "Electrons between the atoms, as in an electride, count as an atom's unless the density has a maximum there.", "The values leave out spin–orbit coupling."], "values": {"mean_charges_e": {"Nb": 1.42, "Pt": -1.82, "C": -1.92}, "charges_of_unlike_sites_e": {"Nb1": 1.58, "Nb2": 1.21, "Nb3": 1.44}, "mean_basin_volumes_Å3": {"Nb": 13.1, "Pt": 23.1, "C": 11.9}}, "structure": {"cell": {"a": 3.252, "b": 10.771, "c": 11.357}, "sites": [["Nb", "4a", 0, 0, 0], ["Nb", "4c", 0, 0.416, 0.25], ["Nb", "8f", 0, 0.2599, 0.6036], ["Pt", "4c", 0, 0.1094, 0.25], ["C", "8f", 0, 0.3672, 0.0616]], "relaxed_in": "r²SCAN", "starting_structure": "a calculated one from the Alexandria database"}, "ground_state": {"method": "r²SCAN", "program": "our DFT code", "energy_above_hull_meV_per_atom": 34, "magnetic_order": "none"}, "run_times": {"this_property": ["Our DFT code, r²SCAN single point with Bader charges (14 atoms, 450 k-points): 18 s on 16 vCPUs (Intel Xeon)."]}}